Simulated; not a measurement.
{"formula": "Li4TeO5", "space_group": "P-1", "property": "surface energy and band edges", "of": {"face": "(1 -1 3)", "termination": "Li4TeO5, with Li4TeO5 at 2.09 Å beneath it as cut"}, "method": {"name": "r²SCAN on a slab, with HSE06 for the band edges that are marked so", "program": "dft", "known_error": "In our tests on ten faces, ionisation energies were on average 0.4 eV off in HSE06 and 0.8 in r²SCAN, and up to 1.1 and 1.7 too low (MgO), and seven faces' affinities 0.3 and 0.4 eV off on average, and up to 0.9 and 1.2; the surface energy is untested."}, "notes": ["The band edges are the crystal's own, and leave out the face's states in the gap.", "The cut breaks 18.3 Li–O (2.05 to 2.40 Å) and 4.6 Te–O (1.89 to 2.03 Å) bonds per nm², for the two new faces together.", "The slab is bare and stoichiometric. A learned potential (PET-OMat) chose its cut and starting positions, from which r²SCAN relaxed it, with its middle held. A reconstruction may have been missed.", "The values leave out spin–orbit coupling.", "The remaining notes are on the crystal's structure and ground state.", "The gap in r²SCAN is typically 20 to 30% too narrow, by our tests."], "caution": "Some of these results are doubtful; see the notes after them.", "structure": {"cell": {"a": 5.1, "b": 5.162, "c": 7.749, "alpha": 107.7, "beta": 101.99, "gamma": 101.72}, "sites": [["Li", "1a", 0, 0, 0], ["Li", "1f", 0.5, 0, 0.5], ["Li", "2i", 0.0739, 0.196, 0.6813], ["Li", "2i", 0.2043, 0.3861, 0.3961], ["Li", "2i", 0.271, 0.6058, 0.1127], ["Te", "2i", 0.3911, 0.7893, 0.788], ["O", "2i", 0.0755, 0.6101, 0.847], ["O", "2i", 0.1636, 0.817, 0.5725], ["O", "2i", 0.2812, 0.0097, 0.2494], ["O", "2i", 0.3677, 0.1688, 0.9561], ["O", "2i", 0.449, 0.4384, 0.6694]], "relaxed_in": "r²SCAN", "starting_structure": "a measured one from the Crystallography Open Database", "slab": {"atoms": 160, "thickness_A": 16.7, "surface_cell": {"a": 6.48, "b": 13.48, "gamma": 89.0}}}, "values": {"surface_energy_J_per_m2": 1.1, "ionisation_energy_eV": 6.64, "electron_affinity_eV": 2.89, "ionisation_energy_hse06_eV": 7.45, "electron_affinity_hse06_eV": 2.55, "gap_at_face_eV": 1.22, "filled_surface_states_above_valence_top_eV": 1.65, "empty_surface_states_below_conduction_bottom_eV": 0.88, "tensile_surface_stress_averaged_over_directions_N_per_m": 1.5, "outer_atoms_move_out_from_slab_middle_A": {"Li": {"least": -0.03, "greatest": 0.33}, "O": {"least": -0.01, "greatest": 0.67}, "Te": -0.02}}, "ground_state": {"method": "r²SCAN", "program": "dft", "energy_above_hull_meV_per_atom": 0, "magnetic_order": "none"}, "notes_on_the_results": {"notes": ["Another cut of this face, which the learned potential puts about as low or lower, wasn't calculated to the end or failed a check."]}, "run_times": {"this_property": ["The learned potential PET-OMat, first guess at the structure, which DFT may not use (20 atoms): 22 s on 4 vCPUs (AMD EPYC).", "The learned potential PET-OMat, screening and relaxations of candidate slabs, 5 runs: from 2.0 min (at most 128 atoms, 1 face) to 15 min (at most 128 atoms, 18 faces) on 16 vCPUs (AMD EPYC), summing to 26 min.", "r²SCAN relaxation in a fixed cell, 8 runs (cell with vacuum): from 26 s (80 atoms, 6 k-points, 7 steps) to 2.3 min (160 atoms, 6 k-points, 9 steps) on 16 vCPUs (AMD EPYC), summing to 7.8 min.", "r²SCAN single point, 13 runs: from 5 s (20 atoms, 96 k-points) to 71 s (160 atoms, 6 k-points, cell with vacuum) on 16 vCPUs (AMD EPYC), summing to 6.9 min.", "r²SCAN single point (20 atoms, 72 k-points): 11 s on 4 vCPUs (AMD EPYC).", "r²SCAN single point with band energies, 4 runs (cell with vacuum): from 95 s (120 atoms, 12 k-points, bands at 20 k-points) to 2.2 min (160 atoms, 8 k-points, bands at 17 k-points) on 16 vCPUs (AMD EPYC), summing to 7.4 min.", "r²SCAN single point with band energies, 2 runs (20 atoms, bands at 1 k-point): 9 s (40 k-points) and 10 s (48 k-points) on 4 vCPUs (AMD EPYC).", "HSE06 single point with band energies (20 atoms, 40 k-points, bands at 1 k-point): 14 s on 16 vCPUs (AMD EPYC).", "HSE06 single point, 3 runs (cell with vacuum): from 41 s (100 atoms, 2 k-points) to 1.8 min (100 atoms, 4 k-points) on 16 vCPUs (AMD EPYC), summing to 3.3 min.", "Together these used 14 vCPU-hours.", "These runs were for 4 cuts of its faces together."]}}